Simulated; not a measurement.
{"series": "CH₃ on the dangling bonds in a stack of SiO₂ on strained Si₀.₇₅Ge₀.₂₅(110)", "what_changes": "the site", "about": "These values are gathered from the members' own records, and the series may have further members that aren't given here. A pair of members is compared in the methods that have both. The methods disagree on it if two put it in opposite orders, each by more than any stated margin, and it's otherwise too close to tell if one is within that margin. Signs are counted likewise. A percentage is null where the mean size is within the margin. Agreement between methods doesn't show that they're right.", "quantities": [{"quantity": "the binding energy against the free atoms or radicals, in eV, with the Fermi level at mid-gap in Si₀.₇₅Ge₀.₂₅", "methods_and_checks": ["Plane-wave PAW DFT, with waves that fade out about a cutoff of 510 eV and end at 561, the one k-point (¼, ¼, ¼) and 0.01 eV of Gaussian smearing. The meta-GGA r²SCAN and the screened hybrid HSE06 each relaxed all the atoms, at a fixed lattice. The learned potential PET-MAD proposed the forms. Each defect is in its lowest held charge, and a group such as OH is whole unless a note says otherwise. A layer's band edges are calculated apart, in the same functional on a k-mesh, and lined up by the potential at its inner atoms. They are the bulk material's, and lack a thin layer's confinement, though a monolayer's are those of the lone sheet. A crystal's have r²SCAN's shift from spin–orbit coupling, which nothing else has, and a glass's lie in the tails of its bands. Against 10 measured activation energies of H₂'s reaction with dangling bonds and of the H's loss, with zero-point terms, HSE06 was 0.35 eV off on average (16% of their size). That missed our marks, but beat predicting no change between like cases. The others' mean misses were: HISS 0.36 eV (17%), r²SCAN 0.39 eV (18%). At the Si and Ge of a channel, its barriers counted from H₂ in the gas were on average 0.33 eV too low (21%), and its energies to free an H atom 0.48 eV too high (18%). Some of the measured barriers count from H₂ dissolved in the oxide, which could move that first error by 0.1 eV (6%) either way. Those are all in Si, SiGe, SiC or SiO₂, and no other material's, passivant's or step's energy was checked. r²SCAN's anharmonic X–H stretches were on average 2.6% from 12 measured ones, some of them on free surfaces. That failed our check, as it did no better between like cases than predicting no change. Against 10 measured levels of dangling bonds at Si and SiC under SiO₂, HSE06 was 0.58 eV off on average (28% of the gap). That failed our check, as it did no better between like cases than predicting no change. On Si its +1/0 levels were on average 0.31 eV too low (28%), and its 0/−1 levels 0.13 eV too high (12%). On SiC those of a C adatom over a second-layer C, which may not be the measured centre, were 2.01 eV too high (62%). Against 46 measured levels of main-group defects in bulk crystals, placed in the middle of such stacks' channels, HSE06 gave a value for 43, and was 0.13 eV off on average (7% of the gap). That missed our marks, but beat predicting no change between like cases. Against 24 measured levels of transition metals placed likewise, HSE06 was 0.18 eV off on average (13% of the gap). That passed our check. Against 9 measured levels in insulators, which are less surely assigned, HSE06 gave a value for 7, and was 0.54 eV off on average (8% of the insulator's calculated gap), mostly too low. That missed our marks, but beat predicting no change between like cases. Against 36 measured valence offsets at insulators, HSE06 was 0.73 eV off on average (36% of their size), mostly too low. That missed our marks, but beat predicting no change between like cases. HSE06's isotropic hyperfine couplings were a median of 22% from 9 measured ones. That missed our marks, but beat predicting no change between like cases."], "members": [{"member": "a dangling bond on Si, backed by three O, at H127, 4.3 Å into the amorphous SiO₂ from interface 2, strained Si₀.₇₅Ge₀.₂₅(110) under SiO₂", "note": "At mid-gap HSE06 has the charge +1 when bare, and 0 with the passivant. The stack was built round an H atom at this site, so a larger passivant may have less room than one that was there as the insulator grew. Bare: In r²SCAN the search found a lower electronic state for charge −1, whose energy is given without a relaxation of its own.", "HSE06": 3.81, "HISS": 3.83, "r²SCAN": 3.93}, {"member": "a dangling bond on Si, backed by two O and one Si, at H123, 1.4 Å into the amorphous SiO₂ from interface 1, strained Si₀.₇₅Ge₀.₂₅(110) under SiO₂", "note": "The stack was built round an H atom at this site, so a larger passivant may have less room than one that was there as the insulator grew.", "HSE06": 3.17, "HISS": 3.26, "r²SCAN": 3.19}], "agreement": {"margin": 0.05, "all methods": {"on_each_member's_sign": {"agree": 2, "disagree": 0}, "on_each_pair's_order": {"agree": 1, "disagree": 0}}, "HISS against HSE06": {"on_each_member's_sign": {"agree": 2, "disagree": 0}, "on_each_pair's_order": {"agree": 1, "disagree": 0}, "mean_difference": 0.055, "mean_absolute_difference_as_percent_of_the_mean_size": 1.6, "mean_absolute_difference_in_changes_between_members_as_percent_of_their_mean_size": 10.9}, "r²SCAN against HSE06": {"on_each_member's_sign": {"agree": 2, "disagree": 0}, "on_each_pair's_order": {"agree": 1, "disagree": 0}, "mean_difference": 0.07, "mean_absolute_difference_as_percent_of_the_mean_size": 2.0, "mean_absolute_difference_in_changes_between_members_as_percent_of_their_mean_size": 15.6}}}, {"quantity": "the energy that passivation takes up, in eV, with atoms exchanged with their elements and the Fermi level at mid-gap in Si₀.₇₅Ge₀.₂₅", "methods_and_checks": ["Plane-wave PAW DFT, with waves that fade out about a cutoff of 510 eV and end at 561, the one k-point (¼, ¼, ¼) and 0.01 eV of Gaussian smearing. The meta-GGA r²SCAN and the screened hybrid HSE06 each relaxed all the atoms, at a fixed lattice. The learned potential PET-MAD proposed the forms. Each defect is in its lowest held charge, and a group such as OH is whole unless a note says otherwise. A layer's band edges are calculated apart, in the same functional on a k-mesh, and lined up by the potential at its inner atoms. They are the bulk material's, and lack a thin layer's confinement, though a monolayer's are those of the lone sheet. A crystal's have r²SCAN's shift from spin–orbit coupling, which nothing else has, and a glass's lie in the tails of its bands. Against 10 measured activation energies of H₂'s reaction with dangling bonds and of the H's loss, with zero-point terms, HSE06 was 0.35 eV off on average (16% of their size). That missed our marks, but beat predicting no change between like cases. The others' mean misses were: HISS 0.36 eV (17%), r²SCAN 0.39 eV (18%). At the Si and Ge of a channel, its barriers counted from H₂ in the gas were on average 0.33 eV too low (21%), and its energies to free an H atom 0.48 eV too high (18%). Some of the measured barriers count from H₂ dissolved in the oxide, which could move that first error by 0.1 eV (6%) either way. Those are all in Si, SiGe, SiC or SiO₂, and no other material's, passivant's or step's energy was checked. r²SCAN's anharmonic X–H stretches were on average 2.6% from 12 measured ones, some of them on free surfaces. That failed our check, as it did no better between like cases than predicting no change. Against 10 measured levels of dangling bonds at Si and SiC under SiO₂, HSE06 was 0.58 eV off on average (28% of the gap). That failed our check, as it did no better between like cases than predicting no change. On Si its +1/0 levels were on average 0.31 eV too low (28%), and its 0/−1 levels 0.13 eV too high (12%). On SiC those of a C adatom over a second-layer C, which may not be the measured centre, were 2.01 eV too high (62%). Against 46 measured levels of main-group defects in bulk crystals, placed in the middle of such stacks' channels, HSE06 gave a value for 43, and was 0.13 eV off on average (7% of the gap). That missed our marks, but beat predicting no change between like cases. Against 24 measured levels of transition metals placed likewise, HSE06 was 0.18 eV off on average (13% of the gap). That passed our check. Against 9 measured levels in insulators, which are less surely assigned, HSE06 gave a value for 7, and was 0.54 eV off on average (8% of the insulator's calculated gap), mostly too low. That missed our marks, but beat predicting no change between like cases. Against 36 measured valence offsets at insulators, HSE06 was 0.73 eV off on average (36% of their size), mostly too low. That missed our marks, but beat predicting no change between like cases. HSE06's isotropic hyperfine couplings were a median of 22% from 9 measured ones. That missed our marks, but beat predicting no change between like cases."], "members": [{"member": "a dangling bond on Si, backed by three O, at H127, 4.3 Å into the amorphous SiO₂ from interface 2, strained Si₀.₇₅Ge₀.₂₅(110) under SiO₂", "note": "At mid-gap HSE06 has the charge +1 when bare, and 0 with the passivant. The stack was built round an H atom at this site, so a larger passivant may have less room than one that was there as the insulator grew. Bare: In r²SCAN the search found a lower electronic state for charge −1, whose energy is given without a relaxation of its own.", "HSE06": -2.7, "HISS": -2.83, "r²SCAN": -2.83}, {"member": "a dangling bond on Si, backed by two O and one Si, at H123, 1.4 Å into the amorphous SiO₂ from interface 1, strained Si₀.₇₅Ge₀.₂₅(110) under SiO₂", "note": "The stack was built round an H atom at this site, so a larger passivant may have less room than one that was there as the insulator grew.", "HSE06": -2.06, "HISS": -2.27, "r²SCAN": -2.08}], "agreement": {"margin": 0.05, "all methods": {"on_each_member's_sign": {"agree": 2, "disagree": 0}, "on_each_pair's_order": {"agree": 1, "disagree": 0}}, "HISS against HSE06": {"on_each_member's_sign": {"agree": 2, "disagree": 0}, "on_each_pair's_order": {"agree": 1, "disagree": 0}, "mean_difference": -0.17, "mean_absolute_difference_as_percent_of_the_mean_size": 7.1, "mean_absolute_difference_in_changes_between_members_as_percent_of_their_mean_size": 12.5}, "r²SCAN against HSE06": {"on_each_member's_sign": {"agree": 2, "disagree": 0}, "on_each_pair's_order": {"agree": 1, "disagree": 0}, "mean_difference": -0.075, "mean_absolute_difference_as_percent_of_the_mean_size": 3.2, "mean_absolute_difference_in_changes_between_members_as_percent_of_their_mean_size": 17.2}}}]}